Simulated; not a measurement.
{"title": "InCH₃(g) → InCH₃*, on InAs(110)", "sort": "adsorption of a growth species", "process": "epitaxy on InAs from the vapour, or its doping, pretreatment or contamination", "equation": "InCH₃(g) → InCH₃*", "surface": "InAs(110): unreconstructed, and the face of cleavage rather than the usual one of growth. It is clean. In the equation, * marks a group on the surface.", "molecules": ["monomethylindium"], "series": [{"series": "adsorption of a growth species, as the reaction changes (crystal: InAs; face: (110); cover: none)", "what_changes": "the reaction", "here": "InCH₃(g) → InCH₃*"}, {"series": "adsorption of a growth species, as the crystal changes (reaction: InCH₃(g) → InCH₃*; face: (110); cover: none)", "what_changes": "the crystal", "here": "InAs"}, {"series": "adsorption of a growth species, as the face changes (reaction: InCH₃(g) → InCH₃*; crystal: InAs; cover: none)", "what_changes": "the face", "here": "(110)"}], "method": {"slab": "The slab has 5 atomic layers, and was built at the bulk's r²SCAN+rVV10 lattice constants. Its lowest layer is held, as is the underside's ending of H. The top's reconstruction and cover were chosen, and weren't tested against others. For this record DFT relaxed all but the 24 held atoms of the slab's 72 (In₃₀As₃₀H₁₂), in a periodic cell of 12.90 by 12.17 Å at 90° (1.57 nm²) that is 27.5 Å high.", "dft": "Plane-wave PAW DFT in our DFT code, with a cutoff of 510 eV (around which the plane waves fade out), a 2×2 mesh of k-points shifted from Γ by 0.5 and 0.5 of a step, Gaussian smearing of 0.02 eV and a dipole correction. Each gas is one molecule in a box, at the same cutoff. Structures were converged on r²SCAN+rVV10's own forces, to 0.03 eV/Å unless a doubt says otherwise, by our optimiser, in which a learned potential only chooses the next point. Each energy is then a single point with a search for lower electronic states, magnetic ones included. The values in HSE06-D3(BJ), rev-vdW-DF2, RPBE and ωB97M-V are such single points on r²SCAN+rVV10's structures, and not those methods' own minima or saddles. RPBE has no dispersion term, so can put a state that dispersion binds, as it does a large adsorbed molecule, far too high.", "search": "Where a state's sites or forms were searched, that was done with the potential PET-MAD (PET-MAD-S 1.6, learned from r²SCAN without spin), with D3(BJ) added. DFT relaxed the lowest few, and its lowest is given, passing over any that were seen to have split or swapped atoms. A lower form may exist."}, "known_errors": ["This sort of step hasn't been checked against measurements. Where 17 of our saddles' energies from the gas were set against experiments, mostly for small molecules on silicon and metals, r²SCAN+rVV10 was off by 0.38 eV on average (70% of their mean size), and too low in 16. On the same structures the error was 0.30 eV (55%) in rev-vdW-DF2, 0.28 eV (51%) in RPBE.", "On our structures, mostly of non-metals, VASP's single points repeated 133 of r²SCAN+rVV10's barriers to 0.008 eV on average (1% of their mean size), and 159 reaction energies to 0.012 eV (1%). A finer k-mesh moved such values by under 0.01 eV on average (under 1%), and by 0.17 eV at most.", "Energies are electronic ones, extrapolated to no smearing, with no zero-point, thermal or entropy terms and no spin–orbit coupling. They hold for this slab and coverage, and the slab's size wasn't varied for this case."], "values": [{"quantity": "adsorption energy", "definition": "The energy with the molecule in the lowest place that was found, less that of the surface and the molecule apart, so it's negative where it binds. No path from the gas was calculated.", "eV": {"r²SCAN+rVV10": -1.81, "HSE06-D3(BJ)": -1.85, "rev-vdW-DF2": -1.52, "RPBE": -1.0, "ωB97M-V": -1.56}, "agreement": "The slab's 4 methods with dispersion agree on the sign, and span 0.33 eV, or 18% of r²SCAN+rVV10's value. RPBE, without dispersion, has the same sign as r²SCAN+rVV10."}], "states": {"about": "All of these are r²SCAN+rVV10's, unless a key names another method. An atom's number is its place in the cell, and a bonded neighbour is any atom within about 1.3 times the sum of the covalent radii, which at a saddle can be a mere contact. A slab's gap and edges are those of the whole thin slab at its k-points, surface states and underside included, so they aren't the material's own. Those points omit Γ, so they can overstate even the slab's gap, and serve only to compare states. Where a molecule has no bound empty level, its LUMO is a state of its box. The dipole is the whole cell's, and is positive where its positive end is on top.", "each": [{"state": "the surface", "formula": "In₃₀As₃₀H₁₂", "forms_relaxed_by_dft": 1, "gap_eV": {"r²SCAN+rVV10": 1.79, "HSE06-D3(BJ)": 2.13}, "band_edges_from_the_vacuum_eV": {"r²SCAN+rVV10": {"highest_filled": -5.36, "lowest_empty": -3.57}, "HSE06-D3(BJ)": {"highest_filled": -5.51, "lowest_empty": -3.38}}, "dipole_e_Å": 0.12}, {"state": "InCH₃ in the gas", "formula": "InCH₃", "bonded_neighbours_Å": {"In1": "C2 2.23", "C2": "H4 1.09, H5 1.09, H3 1.09, In1 2.23"}, "bader_charges_e": {"In1": 0.51, "C2": -0.44}, "homo_lumo_gap_eV": {"r²SCAN+rVV10": 2.76, "HSE06-D3(BJ)": 3.22}}, {"state": "InCH₃ on the surface", "formula": "In₃₁As₃₀CH₁₅", "forms_relaxed_by_dft": 5, "bonded_neighbours_Å": {"In73": "C74 2.17, In7 2.88, As12 3.06, As10 3.06", "C74": "H77 1.09, H76 1.09, H75 1.09, In73 2.17"}, "bader_charges_e": {"In73": 0.68, "C74": -0.36}, "gap_eV": {"r²SCAN+rVV10": 1.65, "HSE06-D3(BJ)": 1.97}, "band_edges_from_the_vacuum_eV": {"r²SCAN+rVV10": {"highest_filled": -5.15, "lowest_empty": -3.5}, "HSE06-D3(BJ)": {"highest_filled": -5.31, "lowest_empty": -3.34}}, "dipole_e_Å": 0.29, "positions_Å": "In7 0.00 6.05 15.99; As10 2.06 10.28 16.18; As12 -2.06 10.28 16.18; In73 0.00 8.48 17.54; C74 -0.01 9.59 19.41; H75 -0.90 9.34 19.98; H76 0.88 9.32 19.99; H77 0.01 10.66 19.20"}]}, "run_times": ["relaxations with the learned potential PET-MAD and D3(BJ) (77 atoms): 161 s on 8 vCPUs (AMD EPYC).", "r²SCAN+rVV10 relaxation in our DFT code, with the learned potential PET-MAD choosing the steps, 6 runs (72 to 77 atoms): 101 to 911 s each on 16 vCPUs (AMD EPYC, Intel Xeon).", "r²SCAN+rVV10 single point in our DFT code, with a search for lower electronic states, 6 runs (72 to 77 atoms): 200 to 272 s each on 16 vCPUs (AMD EPYC 9755, Intel Xeon, Intel Xeon 6975P-C).", "rev-vdW-DF2 single point in our DFT code, with a search for lower electronic states, 2 runs (72 to 77 atoms): 139 to 184 s each on 16 vCPUs (AMD EPYC 9755).", "RPBE single point in our DFT code, with a search for lower electronic states, 2 runs (72 to 77 atoms): 155 to 164 s each on 16 vCPUs (Intel Xeon, Intel Xeon 6975P-C).", "HSE06-D3(BJ) single point in our DFT code, with a search for lower electronic states, 2 runs (72 to 77 atoms): 24 to 40 s each on one H100.", "ωB97M-V single point in our DFT code, with a search for lower electronic states, 2 runs (72 to 77 atoms): 84 to 90 s each on one H100.", "r²SCAN+rVV10 relaxation of a molecule in our DFT code, with the learned potential PET-MAD choosing the steps (5 atoms): 15 s on 8 vCPUs (AMD EPYC).", "r²SCAN+rVV10 single point of a molecule in our DFT code, with a search for lower electronic states (5 atoms): 22 s on 8 vCPUs (AMD EPYC).", "rev-vdW-DF2 single point of a molecule in our DFT code, with a search for lower electronic states (5 atoms): 11 s on 8 vCPUs (AMD EPYC).", "RPBE single point of a molecule in our DFT code, with a search for lower electronic states (5 atoms): 6 s on 8 vCPUs (AMD EPYC).", "HSE06-D3(BJ) single point of a molecule in our DFT code, with a search for lower electronic states (5 atoms): 13 s on 8 vCPUs (AMD EPYC).", "ωB97M-V single point of a molecule in our DFT code, with a search for lower electronic states (5 atoms): 35 s on 8 vCPUs (AMD EPYC)."]}